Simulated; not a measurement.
{"stack_from_the_bottom_up": "Ru(0001) | about 3 C atoms per nm² | Ru(0001)", "subject": "The electrical resistance and the adhesion of a join that holds foreign atoms, such as an etch, a precursor or the air leaves, as at the floor of a via in a chip's wiring.", "series": ["Conductors on both sides of about 3 C atoms per nm² (what changes is the conductor)", "C between two crystals of Ru(0001) (what changes is its amount)", "About 3 foreign atoms per nm² between two crystals of Ru(0001) (what changes is their element)"], "method": {"structure": "Plane-wave PAW r²SCAN in our DFT code, at 0 K, with a smooth cutoff centred on 450 eV and no spin–orbit coupling. The slab has 92 atoms and 57 Å², with vacuum beyond it and a dipole correction. Its crystals share one plane lattice, at which each bulk was relaxed along the normal. Each lead's outer planes keep that bulk's spacing, and the upper ones move as one block. The rest was relaxed with 12 k-points in the plane and 0.2 eV of Gaussian smearing, without spin.", "search": "The learned potentials PET-MAD-XS and PET-MAD proposed forms, in 765 relaxations and short anneals. Those varied each crystal's translation and twin, the foreign atoms' places, and the number of each lead's atoms at its face (by whole formula units), which come from or go to its bulk. 4 of 4 independent searches ended within 0.01 J/m² of PET-MAD's lowest. r²SCAN relaxed 12 forms, and the lowest that kept both leads' crystals whole is given. The faces, their orientation and the repeat were chosen, and the foreign atoms were kept at the join and from forming a gas's molecules, so their loss wasn't tried.", "resistance": "Landauer transmission at zero bias between two semi-infinite perfect crystals, from plane-wave PAW DFT in our DFT code, in r²SCAN, PBEsol and LAK (the meta-GGA of Lebeda, Aschebrock and Kümmel), all on one structure. The junction's potential comes from a slab of 191 atoms, with about 15 Å or more of each crystal, k-points that span 38 Å or more, a Gaussian smearing of 0.1 eV and no search for lower electronic states. Each crystal's potential comes from a bulk run of its own. The plane waves fade out smoothly around 450 eV in r²SCAN, 390 eV in PBEsol and 570 eV in LAK. The conductance per area, G, is averaged over the electrons' energies at 300 K, with the atoms at rest, and is summed over 100 inequivalent k-points in r²SCAN, on a fixed mesh of 14×14. With G₁ and G₂ the perfect crystals' ballistic conductances, the specific resistance is 1/G − (1/G₁ + 1/G₂)/2, a formula that takes the arriving electrons' directions to be randomised. 1 fΩ m² is 10⁻¹⁵ Ω m².", "adhesion": "The work of separation is the least that was found for a cut at the join, with the foreign atoms free to take any place on either face, so a fast crack may need more. The leads' atoms only relax after each such move, though that can rebuild a face. None comes from or goes to the bulk on parting, so the faces keep any vacancies of the join. The potentials relaxed 696 partings, and r²SCAN their best 6. Those came from two independent searches, whose works agreed within 0.01 J/m². They tried other places for the foreign atoms only in cuts that ran among them or within about a plane of the nearest, though then from any depth, and only relaxed the other cuts. Each half keeps the stack's plane lattice, and was shaken and relaxed by r²SCAN, with no other search for reconstructions. The energies are single points with 28 k-points and 0.15 eV of smearing, extrapolated to none, each with a search for lower electronic states, which tries other magnetic orders in r²SCAN only. PBEsol and RPBE use r²SCAN's structures, scaled evenly to their own mean volume of the two leads."}, "checks_and_errors": {"resistance": "This method missed its lab check. On sharp joins of 27 pairs of elemental metals, the main method differed from the resistances measured in cold, mostly sputtered multilayers by a factor of 1.8 on average, with 16 too high, and several off by over threefold. A magnet counted by a quarter of the sum of its two spins' resistances. Without the 4 pairs that mix most in those samples the mean factor was 1.6. Where two pairs' measurements differ by over 75%, it ordered them rightly 83% of the time. Through a layer of h-BN it was many orders of magnitude under the one measurement, whose transferred sheet may not have been in clean contact. We found no usable measurement for a conducting liner, a residue or a compound's join. As a second code, SIESTA with TBtrans repeated 88 of our smaller junctions in PBEsol, on the same structures and by the same formula. Of those, 53 had a liner or residue, and 81 were drawn at random. It gave no result on 2 more. It hadn't finished 2 more. Our DFT code's whole resistance differed from SIESTA's by a median 1.9%, and by at most 17%.", "adhesion": "Works of adhesion missed our lab check, on 12 similar pairs, nearly all with Cu. Clean cells at 0 K differed from the measurements, most of which were made hot, by 99% of their size on average (10 too high).", "our_tests_of_these_stacks": "In 12 stacks, longer leads with refined k-points moved the resistance by under 4%, but by 9% through graphene. In eight, denser k-points moved the work by under 1%. The structure is far less sure. Nearly tied forms have differed twofold in resistance. In ten such joins a repeat of 1.6 to 2 times the area, with nearly the same amount, changed the resistance by a median 11% and by up to 33%. It changed the work by a median 11% and by up to 43%, except that the weakest join's doubled. Those changes include any misses of the searches. In 12 drawn at random, a search of twice the effort from another seed ended over 0.01 J/m² lower twice and higher twice, by up to 0.09 J/m² (about 4% of a typical work). ", "limits": "A join with foreign atoms is in the lowest form that was found with the conductors' faces free to rearrange, and not as a process would leave it. Leads of one conductor are aligned or twinned, so their clean join has no ordinary grain boundary and little or no resistance, whereas two conductors' has its own. The repeat is too small for wide islands. Semilocal functionals can make an oxide or a halide conduct too well."}, "layers_in_r²SCAN": {"lower Ru": {"crystal": "hcp", "surface_cells": 9, "principal_strains_in_the_plane_percent": [0.0, 0.0], "strain_along_the_normal_percent": 0.0}, "C": {"atoms": {"C": 2}, "atoms_per_nm2": 3.5, "range_of_their_heights_A": 0.01}, "upper Ru": {"crystal": "hcp", "surface_cells": 9, "principal_strains_in_the_plane_percent": [0.0, 0.0], "strain_along_the_normal_percent": 0.0, "least_angle_between_its_closest_rows_and_those_of_the_crystal_below_deg": 0}, "the_conductor's_atoms_at_the_join_beyond_two_perfect_faces": 0}, "resistance": {"by_method": {"r²SCAN": {"specific_resistance_fOhm_m2": 0.407, "conductance_per_fOhm_m2": 1.004, "perfect_crystal's_ballistic_conductance_per_fOhm_m2": 1.7, "percent_of_channels_reflected": 40.9, "change_in_the_resistance_on_every_other_k_point_percent": 0.9}, "PBEsol": {"specific_resistance_fOhm_m2": 0.406, "conductance_per_fOhm_m2": 1.002, "perfect_crystal's_ballistic_conductance_per_fOhm_m2": 1.69, "percent_of_channels_reflected": 40.7, "change_in_the_resistance_on_every_other_k_point_percent": 1.2}, "LAK": {"specific_resistance_fOhm_m2": 0.414, "conductance_per_fOhm_m2": 1.001, "perfect_crystal's_ballistic_conductance_per_fOhm_m2": 1.71, "percent_of_channels_reflected": 41.4, "change_in_the_resistance_on_every_other_k_point_percent": -0.3}}, "range_across_methods_as_percent_of_their_mean": 1.9, "what_it_adds_to_a_via_of_10_by_10_nm_in_r²SCAN_ohm": 4.07}, "adhesion": {"the weakest cut": {"work_of_separation_J_m2": {"r²SCAN": 4.97, "PBEsol": 5.44, "RPBE": 4.19}, "C_atoms_on_each_half": {"lower": 1, "upper": 1}, "outer_layers_of_each_relaxed_half_ending_at_its_face": {"lower": "9 Ru / 9 Ru / 1 C", "upper": "9 Ru / 9 Ru / 1 C"}, "work_functions_of_the_parted_faces_in_r²SCAN_eV": {"lower half": 5.23, "upper half": 5.23}}}, "other_low_forms": [{"r²SCAN_energy_over_the_given_form_J_m2": 0.04, "r²SCAN_specific_resistance_fOhm_m2": 0.369}], "with_copper_for_comparison": {"Cu(111) | about 3 C atoms per nm² | Cu(111)": {"specific_resistance_fOhm_m2": {"r²SCAN": 0.305, "PBEsol": 0.303, "LAK": 0.311}, "work_of_separation_J_m2": {"r²SCAN": 2.79, "PBEsol": 2.99, "RPBE": 1.94}}}, "bonds_and_charges_in_r²SCAN": {"C": {"its_atoms": {"C": {"atoms": 2, "mean_bader_charge_e": -0.89}}, "their_neighbours": {"C-Ru": {"shortest_A": 2.02, "within_2.65_A": {"for_each_atom": 6.0, "mean_A": 2.03}}}, "the_leads'_atoms_that_it_touches_beyond_that_range": {"Ru": {"atoms": 12, "mean_bader_charge_e": 0.14}}}, "the leads' deeper relaxed planes": {"lower Ru": {"Ru": {"atoms": 18, "mean_bader_charge_e": 0.0}}, "upper Ru": {"Ru": {"atoms": 18, "mean_bader_charge_e": 0.0}}}, "net_bader_charge_e_per_nm2": {"C": -3.1}}, "notes": ["From the bottom up, the repeat's layers of atoms around the C are 9 Ru / 9 Ru / 2 C / 9 Ru / 9 Ru, with 2.1, 1.2, 1.2 and 2.1 Å between their mean heights. The plane there that the fewest bonds between the leads' atoms cross has 73% as many as in the lower crystal, counting a bond as fading from 2.72 to 3.04 Å."], "structure": {"about": "The relaxed slab. Its first 18 atoms and its next 18 are perfect crystal, which the lower and the upper lead continue.", "cell_A": [[8.1127, 0.0, 0.0], [-4.0563, 7.0258, 0.0], [0.0, 0.0, 33.0]], "atoms_A": [["Ru", 0.0, 0.0, 8.631], ["Ru", -1.352, 2.342, 8.631], ["Ru", -2.704, 4.684, 8.631], ["Ru", 2.704, 0.0, 8.631], ["Ru", 1.352, 2.342, 8.631], ["Ru", 0.0, 4.684, 8.631], ["Ru", 5.408, 0.0, 8.631], ["Ru", 4.056, 2.342, 8.631], ["Ru", 2.704, 4.684, 8.631], ["Ru", -2.704, 6.245, 6.5], ["Ru", 0.0, 1.561, 6.5], ["Ru", -1.352, 3.903, 6.5], ["Ru", 0.0, 6.245, 6.5], ["Ru", 2.704, 1.561, 6.5], ["Ru", 1.352, 3.903, 6.5], ["Ru", 2.704, 6.245, 6.5], ["Ru", 5.408, 1.561, 6.5], ["Ru", 4.056, 3.903, 6.5], ["Ru", 1.351, 2.347, 23.759], ["Ru", -0.001, 4.689, 23.759], ["Ru", 2.703, 0.005, 23.759], ["Ru", 4.055, 2.347, 23.759], ["Ru", 2.703, 4.689, 23.759], ["Ru", 5.407, 0.005, 23.759], ["Ru", -1.353, 2.347, 23.759], ["Ru", -2.706, 4.689, 23.759], ["Ru", -0.001, 0.005, 23.759], ["Ru", -0.001, 3.128, 25.89], ["Ru", -1.353, 5.47, 25.89], ["Ru", 1.351, 0.786, 25.89], ["Ru", 2.703, 3.128, 25.89], ["Ru", 1.351, 5.47, 25.89], ["Ru", 4.055, 0.786, 25.89], ["Ru", 5.407, 3.128, 25.89], ["Ru", 4.055, 5.47, 25.89], ["Ru", 6.759, 0.786, 25.89], ["Ru", -2.683, 6.262, 15.071], ["Ru", 0.086, 1.515, 15.017], ["Ru", -1.353, 4.006, 15.018], ["Ru", -0.022, 6.262, 15.071], ["Ru", 2.704, 1.541, 15.07], ["Ru", 1.298, 3.876, 14.998], ["Ru", 2.704, 6.309, 14.999], ["Ru", 5.321, 1.515, 15.017], ["Ru", 4.109, 3.876, 14.998], ["Ru", 0.003, -0.003, 12.906], ["Ru", -1.353, 2.342, 12.852], ["Ru", -2.705, 4.69, 12.904], ["Ru", 2.704, 0.001, 12.871], ["Ru", 1.357, 2.341, 12.904], ["Ru", 0.0, 4.69, 12.904], ["Ru", 5.404, -0.003, 12.906], ["Ru", 4.05, 2.341, 12.904], ["Ru", 2.704, 4.685, 12.846], ["Ru", -2.704, 6.247, 10.757], ["Ru", 0.0, 1.562, 10.762], ["Ru", -1.352, 3.905, 10.762], ["Ru", -0.001, 6.247, 10.757], ["Ru", 2.704, 1.561, 10.757], ["Ru", 1.351, 3.904, 10.74], ["Ru", 2.704, 6.247, 10.741], ["Ru", 5.408, 1.562, 10.762], ["Ru", 4.057, 3.904, 10.74], ["Ru", 0.052, 3.155, 17.392], ["Ru", -1.353, 5.49, 17.32], ["Ru", 1.373, 0.769, 17.319], ["Ru", 2.703, 3.025, 17.372], ["Ru", 1.264, 5.516, 17.373], ["Ru", 4.034, 0.769, 17.319], ["Ru", 5.355, 3.155, 17.392], ["Ru", 4.142, 5.516, 17.373], ["Ru", 6.76, 0.722, 17.391], ["Ru", 1.35, 2.341, 19.486], ["Ru", -0.007, 4.69, 19.486], ["Ru", 2.703, 0.005, 19.519], ["Ru", 4.056, 2.341, 19.486], ["Ru", 2.703, 4.689, 19.538], ["Ru", 5.404, 0.008, 19.485], ["Ru", -1.353, 2.347, 19.544], ["Ru", -2.7, 4.69, 19.486], ["Ru", 0.003, 0.008, 19.485], ["Ru", 0.0, 3.127, 21.65], ["Ru", -1.353, 5.47, 21.633], ["Ru", 1.352, 0.784, 21.633], ["Ru", 2.703, 3.126, 21.628], ["Ru", 1.351, 5.469, 21.628], ["Ru", 4.054, 0.784, 21.633], ["Ru", 5.406, 3.127, 21.65], ["Ru", 4.055, 5.469, 21.628], ["Ru", 6.759, 0.784, 21.649], ["C", 2.703, 4.686, 16.201], ["C", -1.353, 2.345, 16.189]]}, "run_times": ["r²SCAN relaxation of a bulk crystal, in our DFT code (2 atoms): 7 s on 8 vCPUs (AMD EPYC).", "r²SCAN relaxation of the bulk crystals on their common plane lattice, in our DFT code (2 atoms): 11 s on 8 vCPUs (AMD EPYC).", "search for the stack's forms with the learned potentials PET-MAD-XS and PET-MAD, 4 runs (92 atoms): 769 to 1,437 s each on 16 vCPUs (AMD EPYC).", "r²SCAN relaxation of the stack, in our DFT code, 9 runs (91 to 92 atoms): 11 to 18 s each on one H200.", "r²SCAN single point of a strained bulk crystal, in our DFT code (2 atoms): 19 s on 8 vCPUs (AMD EPYC).", "r²SCAN relaxation of the stack, in our DFT code, 3 runs (92 atoms): 184 to 360 s each on 16 vCPUs (AMD EPYC).", "r²SCAN single point, in our DFT code, 4 runs (46 to 92 atoms): 22 to 39 s each on one H200.", "search for the weakest cut with the learned potentials PET-MAD-XS and PET-MAD, 2 runs (92 atoms): 125 to 149 s each on 16 vCPUs (AMD EPYC).", "r²SCAN relaxation of one of the parted halves, in our DFT code, 12 runs (45 to 47 atoms): 7 to 15 s each on one H200.", "PBEsol relaxation of a bulk crystal, in our DFT code (2 atoms): 10 s on 8 vCPUs (AMD EPYC).", "PBEsol single point, in our DFT code, 3 runs (46 to 92 atoms): 13 to 21 s each on one H200.", "RPBE relaxation of a bulk crystal, in our DFT code (2 atoms): 7 s on 8 vCPUs (AMD EPYC).", "RPBE single point, in our DFT code, 3 runs (46 to 92 atoms): 13 to 20 s each on one H200.", "r²SCAN transmission in our DFT code, 2 runs (191 atoms): 99 to 109 s each on one H200.", "PBEsol transmission in our DFT code (191 atoms): 83 s on one H200.", "LAK transmission in our DFT code (191 atoms): 119 s on one H200."]}